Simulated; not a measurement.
{"formula": "Ba2HfO4", "space_group": "Pbam", "property": "electric field gradients and quadrupole couplings", "method": {"name": "r²SCAN", "program": "dft", "known_error": "In our tests on 74 crystals, 83 quadrupole couplings of various elements lay typically 10% from the measured ones, and within 25% four times in five, though small ones can be far off."}, "notes": ["The gradients are for atoms at rest. Vzz is the tensor's principal value of largest size. A coupling is the size of eQVzz/h, for the isotope's tabulated quadrupole moment Q (Stone, IAEA, INDC(NDS)-0833, 2021). A site's number counts its element's sites in the structure's order.", "Spin–orbit coupling is left out, which can move the gradients at and beside Hf. In our tests it moved some heavy elements' by next to nothing, and Bi's in Bi₂Se₃ by over half.", "The remaining notes are on the crystal's structure and ground state.", "The gap in r²SCAN is typically 20 to 30% too narrow, by our tests."], "caution": "Some of these results are doubtful; see the notes after them.", "structure": {"cell": {"a": 6.434, "b": 10.695, "c": 3.423}, "sites": [["Ba", "4g", 0.0623, 0.3229, 0], ["Hf", "2b", 0, 0, 0.5], ["O", "4g", 0.1966, 0.0477, 0], ["O", "4h", 0.1274, 0.8236, 0.5]], "relaxed_in": "r²SCAN", "starting_structure": "a guess, made by putting other elements into a known structure and scaling its cell"}, "values": {"sites": {"Ba": {"Vzz_1e21_V_per_m2": -20.8, "asymmetry": 0.27, "isotope": "137Ba", "quadrupole_coupling_size_MHz": 119, "highest_NQR_line_MHz": 60.0}, "Hf": {"Vzz_1e21_V_per_m2": 34.4, "asymmetry": 0.91, "isotope": "177Hf", "quadrupole_coupling_size_MHz": 2804, "highest_NQR_line_MHz": 548}, "O1": {"Vzz_1e21_V_per_m2": 2.62, "asymmetry": 0.3, "Vzz_axis": "along c", "isotope": "17O", "quadrupole_coupling_size_MHz": 1.62, "highest_NQR_line_MHz": 0.479}, "O2": {"Vzz_1e21_V_per_m2": 1.4, "asymmetry": 0.72, "Vzz_axis": "at 82° to its shortest bond (to Hf)", "isotope": "17O", "quadrupole_coupling_size_MHz": 0.865, "highest_NQR_line_MHz": 0.24}}}, "ground_state": {"method": "r²SCAN", "program": "dft", "energy_above_hull_meV_per_atom": 143, "magnetic_order": "none"}, "notes_on_the_results": {"notes": ["By Löwdin's projections, O1's p orbital along the axis of Vzz holds 1.65 electrons, and the two across it 1.68 each on average; O2's p orbital along the axis of Vzz holds 1.64 electrons, and the two across it 1.67 each on average. These counts move charge from anions to cations, so they compare only between sites with like neighbours, and to about 0.03 electron. In our tests an imbalance of under 0.2 electron followed the gradient poorly.", "Where the asymmetry is near 1, Vzz's sign and axis say little.", "The remaining notes are on the crystal's structure and ground state.", "The crystal lies 143 meV per atom above another structure of this formula, one from the Materials Project in space group I4/mmm."]}, "run_times": {"this_property": ["r²SCAN single point with electric field gradients (14 atoms, 162 k-points): 15 s on 4 vCPUs (AMD EPYC).", "r²SCAN single point (14 atoms, 162 k-points): 19 s on 4 vCPUs (AMD EPYC).", "Together these used 2.3 vCPU-minutes."]}}